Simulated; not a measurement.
{"formula": "AgTe3", "space_group": "Im-3m", "property": "phonon-limited electrical resistivity", "method": {"name": "An attempt at harmonic phonons and their coupling to the electrons by linear response in PBEsol, with spin–orbit coupling, and then at the Boltzmann equation, whose result our own script scales to the converged plasma energy", "program": "dft"}, "notes": ["The second relaxation and the linear response have no dispersion forces.", "The second relaxation has no spin–orbit coupling.", "It's in PBEsol since we don't run r²SCAN's linear response with spin–orbit coupling.", "The remaining notes are on the crystal's structure and ground state.", "The measured crystal that matches it was made under high pressure, and may be only metastable at normal pressure."], "caution": "Some of these results are doubtful; see the notes after them.", "values": {"resistivity_300K_microohm_cm": null}, "structure": {"cell": {"a": 6.074}, "sites": [["Ag", "2a", 0, 0, 0], ["Te", "6b", 0, 0.5, 0.5]], "relaxed_in": "r²SCAN+rVV10", "starting_structure": "a measured one from the Crystallography Open Database"}, "ground_state": {"method": "r²SCAN+rVV10", "program": "dft", "energy_above_hull_meV_per_atom": 11, "magnetic_order": "none"}, "notes_on_the_results": {"notes": ["No value is given. In PBEsol it has an imaginary harmonic phonon, of 3.2i meV at q = (0.5, 0.5, 0.5) in the reciprocal axes of the cell that is given. The crystal may distort, or be held by its atoms' own motion, or the functional may be wrong. A mode this small can also come from too few k-points. Over the two modes of that frequency, Te has 100% of the atoms' mean square displacement. Of the mean square motion between Te and its nearest neighbours (Te and Ag), 20% is along the bonds and the rest across them. There were 2 runs, in which the phonons' mesh, the k-points and the Fermi surface's mesh stood for supercells of the following widths. At 16, 31 and 83 Å, some phonons came out imaginary between the calculated wavevectors, and λ was 1.04. At 21, 42 and 94 Å, a calculated phonon was imaginary, at 3.2i meV. The last run that gave numbers is the one at 16, 31 and 83 Å.", "The run's numbers follow all the same. They may be far off.", "The DFT code relaxed the crystal again in PBEsol, where its volume is 2.6% smaller. Linear response gave its harmonic phonons and their coupling to the electrons, with spin–orbit coupling, on a mesh that stands for a supercell 16 Å wide. The electrons' smearing of 0.4 eV, with which the phonons were calculated, can hide a weak charge-density wave. For the sums over the Fermi surface, the phonons and their coupling were interpolated onto a much denser mesh.", "By the Boltzmann equation, phonons give a perfect crystal 36.7 μΩ cm at 300 K.", "Carriers, in PBEsol: a plasma energy of 6.28 eV, 0.53 states per eV per atom at the Fermi level, and a root mean square speed of 0.88 × 10⁶ m/s.", "Scattering: λ = 1.04, and λ_tr = 1.28 with each collision counted by how much it turns the current. Half of λ_tr comes from phonons under 9.6 meV. The lifetime, by Drude's formula, is 3.38 fs.", "In μΩ cm, the resistivity is 1207 λ_tr over the square of the plasma energy in eV, times 0.99 for how fully 300 K excites the phonons, and times 0.95 for the rest: the current favours the states that scatter least, and the bands change within kT of the Fermi level. With only the temperature and the phonons' excitation changed, as in Ziman's formula, it rises by 0.341% per K at 300 K, and falls to 8.04 μΩ cm at 77 K, where that formula errs high. Half of the resistivity at 77 K comes from phonons under 9.1 meV.", "The mean free path, weighted by the current, is 4.15 nm. A square wire 8 nm wide along an edge of the cubic cell would have 40.5 μΩ cm, if its walls scatter every electron diffusely. Wires in other directions may differ: in our two tests on cubic metals, they gave up to 7% more in NiAl, and about twice as much in ReO₃.", "By Drude's formula, the resistivity is scaled from the plasma energy on the Fermi surface's mesh to the converged one. The mean free path isn't scaled, and its change with the mesh isn't given. With an eighth of the points on the mesh for the Fermi surface, the resistivity comes out 4% higher, and the wire's differs by 4%. The full mesh's density of states is within 3% of the converged one. These numbers are from the run at 16, 31 and 83 Å. The phonons were calculated directly at none of the wavevectors that would double the primitive cell, so an instability there could be missed. The usual correction of the interpolated phonons, from a finer mesh of k-points, couldn't be had, so they are interpolated plainly, which can put λ a fifth or more off.", "The remaining notes are on the crystal's structure and ground state.", "The crystal's relaxation began in space group R3m with 4 atoms in the primitive cell, and ended within 0.03 Å of the higher symmetry of space group Im-3m."], "on_the_method": {"known_error": "In our tests on 16 heavy metals it gave 0.6 to 1.3 times the measured resistivities, and typically 0.85 times. Those runs had passed the checks that this one failed."}}, "run_times": {"this_property": ["PBEsol single point (4 atoms, 5×5×5 k-mesh): 4 s on 4 vCPUs (AMD EPYC).", "PBEsol relaxation, 2 runs (4 atoms): 7 s (7×7×7 k-mesh, 5 steps) and 13 s (13×13×13 k-mesh, 4 steps) on 4 vCPUs (AMD EPYC).", "PBEsol+SOC DFPT electron–phonon coupling with its ground state, Boltzmann resistivity and Eliashberg equations (4 atoms, 6×6×6 k-mesh, 3×3×3 q-mesh, 16×16×16 fine k- and q-mesh): 4.5 min on 60 vCPUs (Intel Xeon).", "PBEsol+SOC DFPT electron–phonon coupling with its ground state, Boltzmann resistivity and Eliashberg equations, stopped early after an imaginary phonon (4 atoms, 8×8×8 k-mesh, 4×4×4 q-mesh): 2.1 min on 60 vCPUs (Intel Xeon).", "Together these used 6.6 vCPU-hours."]}}